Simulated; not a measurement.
{"formula": "CaY12Ni6", "space_group": "Im-3", "property": "plasma frequency and Fermi velocity", "method": {"name": "r²SCAN", "program": "The DFT code and BoltzTraP2 26.3.1", "known_error": "In our tests on 28 metals, its plasma frequencies missed the measured ones by 13% in the median and were mostly too high, most of all in the magnets Fe and FeSn, at 1.7 and 2.6 times the measured."}, "notes": ["BoltzTraP2 interpolated the bands from 176 irreducible k-points. The sums over the Fermi surface are at 300 K, without spin–orbit coupling. The plasma frequency is Drude's, unscreened. All electrons are taken to have one mean free path λ, which isn't calculated. Correlations that make electrons heavier are left out.", "These are the figures of the magnetic order that is given, and can change much with that order."], "caution": "The crystal's structure or ground state is in some doubt; see the notes after the results.", "values": {"plasma_frequency_eV": 1.29, "rms_fermi_velocity_1e5_m_per_s": 1.33, "resistivity_times_mean_free_path_1e-16_ohm_m2": 41.8, "spin_polarisation_of_current_percent": 13}, "structure": {"cell": {"a": 9.943}, "sites": [["Ca", "2a", 0, 0, 0], ["Y", "24g", 0, 0.1868, 0.3154], ["Ni", "12e", 0.1208, 0, 0.5]], "relaxed_in": "r²SCAN", "starting_structure": "a calculated one from the Alexandria database"}, "ground_state": {"method": "r²SCAN", "program": "dft", "energy_above_hull_meV_per_atom": 54, "magnetic_order": "ferromagnetic"}, "notes_on_the_results": {"notes": ["The mean plasma frequency is 0.97 eV for the majority spin and 0.85 eV for the minority spin, which add in squares. In these sums the two spins have 0.51 and 0.41 states per eV and atom, with root-mean-square velocities of 1.35 and 1.32 × 10⁵ m/s. With one relaxation time, the current's spin polarisation is 13%, in favour of the majority spin.", "The remaining notes are on the crystal's structure and ground state.", "DFT often gives a metal weak moments that the real one lacks, so this one's may not be real."]}, "run_times": {"this_property": ["r²SCAN single point with band energies, 7 runs (19 atoms, 6×6×6 k-mesh, spin-polarised): from 54 s (bands at 18 k-points) to 4.3 min (bands at 320 k-points) on 16 vCPUs (Intel Xeon), summing to 14 min.", "BoltzTraP2, band interpolation and Boltzmann transport, 4 runs (19 atoms, 26 bands): from 3 s (18 irreducible k-points) to 5 s (176 irreducible k-points) on 4 vCPUs (AMD EPYC), summing to 15 s.", "Together these used 3.9 vCPU-hours."]}}